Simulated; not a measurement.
{"film": "amorphous InGaZnO₄ (cooled at 3 K/ps)", "defect": "an oxygen vacancy", "method": "Plane-wave PAW DFT in VASP 6.6.1, with the potentials In_d, Ga_d_GW, Zn, O and H, at 450 eV, in a periodic amorphous cell of about 72 metal atoms, made self-consistent at the one k-point (¼, ¼, ¼). Each run begins with a rough one in PBEsol, which in a charged cell gives a BRMIX warning, as it starts from neutral atoms. Every run is a single point at a structure that r²SCAN relaxed in our DFT code, in a cell that a learned potential had quenched. A defect's structure is a minimum from a search about one site. It needn't be the lowest there, nor its charge the stable one. The cell has one defect for about 100 O, and a uniform background cancels any charge. Its O are matched to the perfect film's by the least movement, which also names any vacant site, and a distance from the defect is from the nearest of that site and its H. The O K edge is the absorption of X-rays by one O's 1s electron, in the dipole approximation, as the mean of three polarisations. The cell is made self-consistent, without spin, with a whole 1s electron or half of one taken from that O and from the cell, in the meta-GGA r²SCAN or LAK. With that density held, the empty levels are found at four special k-points. A line's energy is its level, plus the cost in total energy of the whole hole in the same functional, plus one constant for each method, which puts crystalline ZnO's highest peak at 537.6 eV, the median of seven published spectra, which span 1.1 eV. Lines are Gaussians, 1 eV wide at half height, and there are no vibrations or excitations of a second electron. Everything is for 528 to 548 eV. The edge is where the cross-section first reaches 0.25 Mb, the mean energy is weighted by it, and a peak is a maximum that stands out by 3% of the highest. An initial-state shift is the depth of r²SCAN's 1s level with no hole, less the mean in the perfect cell. For that, the levels of the half of the atoms that lie furthest from the defect are aligned with the perfect cell's. The O is the hydroxyl's, or at a vacancy the one within 4 Å whose level the vacancy changes most, up or down. It's compared with the O at the same site of the perfect film. A film's spectrum would be the mean over all its O. The initial-state shifts aren't corrected for the charged defect's periodic images or background. In, Ga and Zn count as bonded to O within 2.65, 2.35 and 2.5 Å, and to H within 2.45, 2.2 and 2.25, and H to O within 1.3.", "film's_making": "The film is modelled by 8 cubic, periodic and stoichiometric cells of 168 atoms, with no surface and no hydrogen of their own. A learned potential cooled each from a melt, at 3 K/ps from 1,900 to 700 K, at no pressure. r²SCAN relaxed the cells to zero pressure, though a cube keeps a shear stress of about 1 GPa, and aged them: it put a vacancy (neutral, and +2) or a proton at each O, or a hydride beside each metal atom, relaxed, undid that and relaxed again, and kept any form that was over 0.04 eV lower with no O–O or metal–metal bond. A wider search can still find lower ones. A sputtered or ALD film isn't made so, and its structure may differ.", "known_errors": "At three sites in r²SCAN with a whole hole, a 3×3×3 mesh in place of the four k-points changed the cross-section by 1% on average, and moved the edge and peaks by at most 0.1 eV, though a faint peak can come or go. No larger cell was tried, and no second code has repeated a spectrum.", "lab_check": "Six measured peaks of crystalline β-Ga₂O₃, In₂O₃ and Mg(OH)₂ were compared with our nearest ones. On the scale that we had fixed beforehand, from the highest peaks of ZnO and MgO, r²SCAN's with a whole hole were 1.0 eV off on average, or 30% of the peaks' spacing, which misses our bar of 15%. That matched different peaks of MgO, so after seeing the spectra we set the scale here on ZnO alone. On it the miss is 0.5 eV (15%) with a whole hole in either functional, which is no fresh test. Half a hole does as well on the oxides, but gives no separate first peak in the hydroxide. The heights weren't checked, and we found no measured spectrum of a film like these or of a defect.", "series": "O K edges: oxygen vacancies in amorphous InGaZnO₄ (cooled at 3 K/ps)", "cell": {"name": "cell 7, site 114", "atoms_with_no_defect": "In24 Ga24 Zn24 O96", "side_Å": 12.9, "film's_density_g/cm³": 5.88}, "charge": "+2", "metals_about_the_vacant_site_in_the_perfect_film": "In3Zn", "atoms_within_4_Å_of_the_defect_or_described_below,_by_their_numbers_in_this_cell,_xyz_in_Å": "the vacant site: 0.00 0.00 0.00; In 4: 1.92 -0.44 -1.05; O 153: 0.43 0.54 -2.19; In 19: -0.59 0.78 2.12; O 101: -1.69 1.63 0.58; O 135: 1.23 -2.15 0.21; In 16: -1.07 1.92 -1.43; Zn 51: -0.68 -2.53 0.54; O 126: -1.33 -1.34 2.02; O 82: 2.45 1.53 -0.26; O 132: 1.28 -0.24 2.73; O 154: 0.91 2.26 1.86; Ga 36: 2.42 1.10 1.63; O 115: -3.07 -0.64 -0.49; O 130: 3.20 -0.59 1.02; Ga 43: 2.11 -1.88 1.92; O 124: -1.60 -3.07 -1.03; Zn 57: -3.23 -1.15 1.34; O 163: 1.90 -2.18 -2.30; O 119: 0.02 3.68 -1.35", "O": "atom 101", "is": "the most changed O within 4 Å", "neighbours_(and_how_many_O_each_metal_has)": "Ga at 1.91 Å (5 O), In at 2.07 Å (5 O), In at 2.12 Å (5 O)", "from_the_defect_Å": 2.42, "in_the_perfect_film": "Ga at 1.83 Å (5 O), In at 2.10 Å (6 O), In at 2.15 Å (5 O)", "moved_from_there_Å": 0.25, "initial-state_shift_in_r²SCAN_eV": 0.21, "of_which_the_change_from_the_perfect_film_eV": 0.82, "absorption_in_the_perfect_film": {"cross-section_in_Mb_at_every_0.5_eV_from_528_eV": {"r²SCAN, whole hole": "0.00 0.00 0.00 0.00 0.00 0.02 0.06 0.17 0.38 0.61 0.74 0.75 0.68 0.62 0.52 0.52 0.71 0.80 0.79 0.85 0.90 0.88 0.85 0.78 0.66 0.59 0.56 0.51 0.44 0.37 0.31 0.31 0.31 0.30 0.31 0.31 0.34 0.35 0.34 0.34 0.36", "r²SCAN, half a hole": "0.00 0.00 0.00 0.00 0.02 0.05 0.11 0.24 0.42 0.58 0.71 0.73 0.68 0.61 0.52 0.62 0.75 0.78 0.85 0.92 0.95 0.99 1.06 1.02 0.89 0.81 0.76 0.69 0.60 0.49 0.42 0.38 0.36 0.36 0.36 0.39 0.40 0.39 0.38 0.40 0.42", "LAK, whole hole": "0.00 0.00 0.00 0.00 0.00 0.02 0.06 0.18 0.38 0.58 0.71 0.74 0.69 0.63 0.52 0.53 0.70 0.77 0.75 0.80 0.86 0.85 0.81 0.74 0.62 0.56 0.54 0.51 0.44 0.38 0.33 0.32 0.31 0.30 0.30 0.31 0.33 0.34 0.33 0.33 0.35"}, "peaks_in_eV_(and_Mb)": {"r²SCAN, whole hole": "533.3 (0.75), 538.1 (0.90)", "r²SCAN, half a hole": "533.3 (0.74), 539.1 (1.06)", "LAK, whole hole": "533.4 (0.74), 538.1 (0.86)"}, "edge_eV": {"r²SCAN, whole hole": 531.71, "r²SCAN, half a hole": 531.53, "LAK, whole hole": 531.7}, "mean_energy_eV": {"r²SCAN, whole hole": 538.63, "r²SCAN, half a hole": 538.9, "LAK, whole hole": 538.63}}, "absorption_with_the_defect": {"cross-section_in_Mb_at_every_0.5_eV_from_528_eV": {"r²SCAN, whole hole": "0.00 0.00 0.00 0.00 0.01 0.04 0.12 0.25 0.52 0.79 0.76 0.68 0.75 0.78 0.73 0.64 0.63 0.76 0.78 0.76 0.80 0.77 0.70 0.65 0.56 0.45 0.40 0.40 0.41 0.39 0.35 0.32 0.30 0.29 0.32 0.36 0.37 0.37 0.39 0.37 0.35", "r²SCAN, half a hole": "0.00 0.00 0.00 0.00 0.02 0.07 0.17 0.32 0.55 0.69 0.65 0.68 0.75 0.83 0.82 0.74 0.82 0.90 0.89 0.90 0.88 0.86 0.91 0.87 0.74 0.61 0.55 0.55 0.55 0.49 0.43 0.37 0.34 0.36 0.38 0.39 0.40 0.44 0.43 0.39 0.41", "LAK, whole hole": "0.00 0.00 0.00 0.00 0.01 0.07 0.14 0.26 0.53 0.78 0.72 0.66 0.75 0.78 0.72 0.62 0.63 0.74 0.74 0.71 0.74 0.74 0.69 0.65 0.55 0.45 0.39 0.39 0.40 0.39 0.35 0.33 0.31 0.30 0.33 0.36 0.37 0.36 0.37 0.36 0.34"}, "peaks_in_eV_(and_Mb)": {"r²SCAN, whole hole": "532.7 (0.82), 534.4 (0.78), 536.8 (0.79), 538.1 (0.80), 547.1 (0.39)", "r²SCAN, half a hole": "532.5 (0.69), 534.7 (0.84), 536.5 (0.90), 539.1 (0.91), 546.7 (0.45)", "LAK, whole hole": "532.6 (0.79), 534.4 (0.78), 536.7 (0.76), 538.2 (0.75), 547.1 (0.37)"}, "edge_eV": {"r²SCAN, whole hole": 531.51, "r²SCAN, half a hole": 531.29, "LAK, whole hole": 531.47}, "mean_energy_eV": {"r²SCAN, whole hole": 538.41, "r²SCAN, half a hole": 538.6, "LAK, whole hole": 538.38}}, "change_from_the_perfect_film_eV": {"edge": {"r²SCAN, whole hole": -0.21, "r²SCAN, half a hole": -0.24, "LAK, whole hole": -0.23}, "mean energy": {"r²SCAN, whole hole": -0.22, "r²SCAN, half a hole": -0.3, "LAK, whole hole": -0.25}}, "run_times": ["r²SCAN ground state, with core levels and field gradients, in VASP, 2 runs (167 to 168 atoms): 874 to 1,044 s each on 16 vCPUs (AMD EPYC, Intel Xeon).", "r²SCAN single point with a core hole, and its absorption at that density, in VASP, 2 runs (167 to 168 atoms): 2,134 to 2,379 s each on 16 vCPUs (AMD EPYC, Intel Xeon).", "r²SCAN single point with half a core hole, and its absorption at that density, in VASP, 2 runs (167 to 168 atoms): 2,399 to 2,848 s each on 16 vCPUs (AMD EPYC, Intel Xeon).", "LAK single point with a core hole, and its absorption at that density, in VASP, 2 runs (167 to 168 atoms): 2,405 to 3,042 s each on 16 vCPUs (Intel Xeon).", "LAK ground state, with core levels and field gradients, in VASP, 2 runs (167 to 168 atoms): 857 to 1,050 s each on 16 vCPUs (Intel Xeon)."]}